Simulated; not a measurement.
{"formula": "TbMnO3", "space_group": "Pnma", "property": "the optical frequencies, with the atoms that move in each", "method": {"name": "lattice dynamics at Γ, starting from the crystal as relaxed in rev-vdW-DF2", "program": "VASP 6.6.1", "run_in": "rev-vdW-DF2", "as_run": ["VASP calculated the vibrations at Γ from displacements in rev-vdW-DF2, for the relaxed crystal, in its magnetic order and averaged over that order's domains."], "in_general": "The harmonic frequencies at the zone centre of the primitive cell are calculated in the ground state's own method and magnetic order, for a metal or an insulator. They leave out the longitudinal shift, anharmonicity and the rest of the zone, so they can't show that a crystal is stable. Against 15 or more crystals' measurements, r²SCAN's and HSE06's highest frequency was typically 2 or 3% off, more if soft. Our DFT code gives the force constants, or VASP the forces on displaced atoms, from which our own scripts take them. The scripts impose the crystal's symmetry and the acoustic sum rule, and find the modes.", "caveats": ["Our PAW files hold the 4f electrons of Tb in the core, as those of a trivalent ion, so its 4f moments and levels are left out unless a method treats that shell by name."]}, "notes": ["VASP calculated the vibrations at Γ from displacements in rev-vdW-DF2, for the relaxed crystal, in its magnetic order and averaged over that order's domains."], "structure": {"cell": {"a": 5.864, "b": 7.349, "c": 5.246}, "sites": [["Tb", "4c", 0.0865, 0.25, 0.4799], ["Mn", "4a", 0, 0, 0], ["O", "4c", 0.4675, 0.25, 0.6084], ["O", "8d", 0.1744, 0.5522, 0.7006]], "relaxed_in": "rev-vdW-DF2", "starting_structure": "a measured one from the Crystallography Open Database"}, "values": {"lowest_optical_vibration_at_Γ_in_cm⁻¹": 81, "highest_vibration_at_Γ_without_the_longitudinal_shift_in_cm⁻¹": 626}, "notes_on_the_results": {"notes": ["Optical vibrations at Γ in cm⁻¹, each with the element that has the largest share of its kinetic energy: 81 (82% Tb), 95 (77% Tb), 111 (98% Tb), 112 (72% Tb), 113 (97% Tb), 137 (99% Tb), 138 (96% Tb), 157 (94% Tb), 164 (99% Tb), 164 (64% Mn), 170 (64% Mn), 181 (38% Mn), 184 (55% Mn), 192 (74% Mn), 198 (59% Mn), 211 (66% Mn), 247 (66% Mn), 250 (47% Mn), 263 (65% Mn), 275 (51% O), 279 (97% O), 284 (98% O), 296 (59% O), 304 (99% O), 314 (99% O), 314 (74% O), 318 (94% O), 320 (80% O), 325 (99% O), 326 (59% O), 327 (99% O), 347 (97% O), 349 (55% O), 366 (97% O), 375 (77% O), 378 (77% Mn), 382 (100% O), 390 (87% O), 432 (100% O), 445 (100% O), 456 (100% O), 457 (85% O), 460 (100% O), 488 (78% O), 493 (87% O), 495 (100% O), 502 (99% O), 507 (70% O), 508 (78% O), 511 (98% O), 536 (77% O), 546 (81% O), 550 (100% O), 565 (87% O), 575 (89% O), 575 (100% O), 626 (99% O). In a polar crystal these are the transverse frequencies.", "Each element's frequency in cm⁻¹, if one of its atoms moved in every primitive cell, all in step, with the other atoms held, as a root mean square over sites and directions: Tb 145, Mn 299 and O 421. The root mean square of all the frequencies at Γ, with the three acoustic ones as zero, is 358 cm⁻¹."]}, "run_times": {"this_calculation": ["VASP, rev-vdW-DF2 forces in one displaced cell for Γ phonons, 34 runs (40 atoms, 96 k-points, spin-polarised): 39 min to 2.4 h each on 16 vCPUs, summing to 44 h."]}}